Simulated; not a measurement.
{"formula": "Ca2Mn2Ge2N", "space_group": "C2/m", "property": "relaxed structure and formation energy", "method": {"name": "r²SCAN", "program": "dft", "known_error": "On magnetic metals in our tests, it missed measured formation enthalpies by 0.08 eV per atom and volumes by 2% on average. Its competing phases and elements may have used one too. Put on one zero, their energies agreed within 0.13 meV per atom in nine of ten, but about one magnetic run in fifty ended in another state."}, "notes": ["A learned potential took the relaxation's first steps, and DFT finished it. No distortion of lower symmetry was looked for, except any that an order of spins or orbitals brings, so the crystal may be unstable against one.", "The hull is built from a list of measured and predicted phases of these elements, in the same method. Most of those were relaxed by a learned potential and then loosely by DFT, which in a few left the potential's cell as it was.", "In our tests the cohesive energies of 22 transition metals missed by 0.4 eV per atom on average, and a compound carries its elements' errors in proportion.", "The states at the Fermi level are averaged over about 0.1 eV.", "Our list of phases has no other structure of this formula, so none was compared.", "r²SCAN can give a metal moments that are too large, or that the real one lacks, and can choose the wrong order."], "values": {"formation_energy_eV_per_atom": -0.728, "energy_above_hull_meV_per_atom": 0, "cohesive_energy_eV_per_atom": 4.04, "band_gap_eV": 0.0, "states_at_fermi_level_per_eV_per_atom": 0.24, "unenhanced_sommerfeld_coefficient_mJ_per_K2_per_mol_of_atoms": 0.57, "density_g_per_cm3": 4.67, "volume_Å3_per_atom": 17.73, "magnetic_order": "antiferromagnetic", "kind_of_order_is_decided_in_this_method": true, "net_moment_μB_per_formula_unit": 0.0, "dimensions_of_bonding": 3, "is_polar": false, "nearest_neighbours_Å": {"Mn–N": 1.89, "Mn–Ge": 2.5, "Ca–N": 2.58}, "neighbours": {"Ca": "2 N at 2.58 Å (98° apart), 5 Ge (1 at 3.08, 2 at 3.11 and 2 at 3.19 Å), 5 Mn (2 at 3.11, 2 at 3.27 and 1 at 3.43 Å) and 1 Ca at 3.40 Å", "Mn": "1 N at 1.89 Å, 3 Ge (2 at 2.50 and 1 at 2.63 Å), 2 Mn at 2.88 Å and 5 Ca (2 at 3.11, 2 at 3.27 and 1 at 3.43 Å)", "Ge": "3 Mn (2 at 2.50 and 1 at 2.63 Å), 1 Ge at 2.54 Å and 5 Ca (1 at 3.08, 2 at 3.11 and 2 at 3.19 Å)", "N": "2 Mn at 1.89 Å (180° apart) and 4 Ca at 2.58 Å [NMn₂Ca₄ octahedron, angles 82 to 98°]"}, "lowest_mixture_of_other_formulas": [{"formula": "CaMn2Ge2", "space_group": "I4/mmm", "share_of_atoms": 0.625, "formation_energy_eV_per_atom": -0.516, "structure_is_from": "the Materials Project"}, {"formula": "Ca3MnN3", "space_group": "Cmcm", "share_of_atoms": 0.25, "formation_energy_eV_per_atom": -1.044, "structure_is_from": "the Materials Project"}, {"formula": "Ca2GeN2", "space_group": "P4_2/mbc", "share_of_atoms": 0.089, "formation_energy_eV_per_atom": -0.97, "structure_is_from": "the Materials Project"}, {"formula": "CaGe", "space_group": "Cmcm", "share_of_atoms": 0.036, "formation_energy_eV_per_atom": -0.757, "structure_is_from": "the Materials Project"}], "energy_above_that_mixture_meV_per_atom": -31}, "structure": {"cell": {"a": 11.186, "b": 3.876, "c": 7.301, "beta": 128.36}, "sites": [["Ca", "4i", 0.434, 0, 0.7185], ["Mn", "4i", 0.1957, 0, 0.0789], ["Ge", "4i", 0.1413, 0, 0.673], ["N", "2a", 0, 0, 0]], "relaxed_in": "r²SCAN", "before_relaxation": {"source": "a guess, made by putting other elements into another crystal's structure, and relaxing or resizing it with learned potentials", "space_group": "C2/m", "cell": {"a": 11.27, "b": 3.965, "c": 7.225, "beta": 127.89}, "sites": [["Ca", "4i", 0.4378, 0, 0.7214], ["Mn", "4i", 0.1976, 0, 0.0843], ["Ge", "4i", 0.1437, 0, 0.6775], ["N", "2a", 0, 0, 0]]}}, "notes_on_the_results": {"notes": ["The formation energy is relative to fcc Ca, antiferromagnetic δ-Mn (lower in r²SCAN than its usual form), diamond Ge and N₂ molecules.", "The relaxed crystal is itself among the listed phases, one built by analogy with a form of Ca₂Fe₂Ge₂N.", "Its electrons could fill whole bands, but these overlap the next by at least 1.80 eV."]}, "run_times": {"relaxation_and_ground_state": ["The learned potential PET-OMat, first guess at the structure, which DFT may not use (7 atoms): 9 s on 4 vCPUs (Intel Xeon).", "r²SCAN single point (7 atoms, 80 k-points, spin-polarised): 16 s on 4 vCPUs (AMD EPYC).", "r²SCAN single point, 14 runs (spin-polarised): from 9 s (14 atoms, 180 k-points, light settings) to 24 s (7 atoms, 756 k-points) on 16 vCPUs (AMD EPYC), summing to 3.4 min.", "r²SCAN relaxation, 5 runs (spin-polarised): from 13 s (7 atoms, 288 k-points, 4 steps) to 42 s (7 atoms, 360 k-points, 10 steps) on 16 vCPUs, summing to 2.2 min.", "r²SCAN single point with band energies (7 atoms, 756 k-points, bands at 477 k-points, spin-polarised): 43 s on 16 vCPUs (AMD EPYC).", "Together these used 1.7 vCPU-hours."]}}